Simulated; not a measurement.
{"formula": "Li2Ti6O13", "space_group": "C2/m", "property": "point defect", "of": {"defect": "Ti on Li's site"}, "method": {"name": "HSE06 supercell at one k-point, with the atoms held where r²SCAN left them after a search in PBEsol, and corrected for its size", "program": "VASP 6.6.1, with our DFT code for the band gap and the permittivities, and pydefect 0.10.1 for the correction"}, "notes": ["Charges from +3 to +1 were calculated, in a supercell of 63 atoms whose images lie 9.5 Å apart. There, at one mean-value k-point, away from Γ, VASP relaxed twelve defect structures with PBEsol, and then, with r²SCAN, the best at each charge that the defect held. A relaxation stops, often at its first step in the second functional, once it is predicted to gain under 4 meV more in the first or 8 meV in the second, and that gain is counted. One that runs out of steps may have up to 50 meV left. The size correction (after Kumagai and Oba) uses a static permittivity of 15 to 43 by axis.", "Where Ti has a partly filled d or f shell, its levels are less sure, since its structures and spins come from semilocal functionals, and a hybrid too can misplace such a shell.", "Each charge's spin was chosen at a k-point that splits degenerate levels, and in PBEsol unless another came close there, so a higher one may be the true one. Only the nearest neighbours are listed, so longer bonds may be left out.", "In such a compound of Ti, HSE06's gap may be too wide as well as too narrow, and the levels' depths err with it.", "The remaining notes are on the crystal's structure and ground state.", "In a wide-gap oxide of Ti, V, Nb, Ta, Mo or W, the gap in r²SCAN is typically 0 to 15% below the measured edge of absorption, by our tests."], "caution": "Some of these results are doubtful; see the notes after them.", "values": {"host_band_gap_eV": 4.63, "stable_charges": null, "transition_levels": [{"charges": "+3/+2", "above_valence_band_eV": 2.09, "below_conduction_band_eV": 2.54}, {"charges": "+2/+1", "above_valence_band_eV": null, "below_conduction_band_eV": null}, {"charges": "+1/0", "above_valence_band_eV": null, "below_conduction_band_eV": null}]}, "structure": {"cell": {"a": 15.377, "b": 3.743, "c": 9.163, "beta": 99.5}, "sites": [["Li", "4i", 0.049, 0, 0.7527], ["Ti", "4i", 0.115, 0, 0.0939], ["Ti", "4i", 0.167, 0, 0.4354], ["Ti", "4i", 0.2295, 0, 0.7711], ["O", "2a", 0, 0, 0], ["O", "4i", 0.0736, 0, 0.2879], ["O", "4i", 0.1292, 0, 0.6129], ["O", "4i", 0.1584, 0, 0.9049], ["O", "4i", 0.2389, 0, 0.2432], ["O", "4i", 0.2958, 0, 0.5725], ["O", "4i", 0.3531, 0, 0.8878]], "relaxed_in": "r²SCAN", "starting_structure": "a measured one from the Crystallography Open Database"}, "ground_state": {"method": "r²SCAN", "program": "our DFT code", "energy_above_hull_meV_per_atom": 27, "magnetic_order": "none"}, "notes_on_the_results": {"notes": ["VASP then ran HSE06 on three of the defect's structures and on the perfect cell, with the atoms held. Those are the states that were stable in r²SCAN or might become so, with any other spin that lay lowest in PBEsol but that neither of the two could hold, and the hybrid hasn't tested any other charge. The valence-band top is the perfect cell's highest level, moved by r²SCAN's step from its k-point to the true top, and the gap of 4.6 eV is HSE06's by our DFT code.", "As the Fermi level rises through the gap, the defect's charge seems to go from +3 to +2, then +1, then 0. (+3/+2) lies 2.09 eV above the valence-band top and 2.54 eV below the conduction-band bottom. (+2/+1) isn't settled: at a charge of +1, a further electron may well be held like the one before it, but this method can't show by how much. (+1/0) isn't settled: at a charge of +1, a further electron may well be held like the one before it, but this method can't show by how much. It isn't known whether the defect can turn negative.", "Counting from the valence-band top, the study from r²SCAN's energies, in the same gap, has (+3/+2) at 2.29 eV; (+2/+1) at 4.37 eV; (+1/0) not settled.", "At a charge of +3, it has 4 O at 1.81 to 2.06 Å, where Li had 3 O at 1.86 to 2.00 Å, and lies 0.4 Å off the site. At a charge of +2, with one unpaired electron and 91% of the atoms' spin on one Ti, it has 4 O at 1.87 to 2.07 Å, where Li had 3 O at 1.86 to 2.00 Å.", "These further numbers aren't settled. By HSE06's own states, at +3, +2 and +1, (+2/+1) lies 0.04 eV inside the conduction band."], "on_the_method": {"known_error": "This sort of defect wasn't checked systematically, but donors' levels deeper than 0.1 eV were 0.3 eV from measured ones on average, and anion vacancies' 0.5 eV."}}, "run_times": {"this_property": ["Our DFT code, r²SCAN single point (21 atoms, 36 k-points): 12 s on 4 vCPUs (Intel Xeon).", "Our DFT code, HSE06 single point with band energies (21 atoms, 25 k-points, bands at 5 k-points): 92 s on 16 vCPUs (Intel Xeon).", "Our DFT code, r²SCAN single point with band energies (21 atoms, 80 k-points, bands at 4 k-points): 22 s on 4 vCPUs (Intel Xeon).", "Our DFT code, r²SCAN DFPT Γ-point phonons, permittivity and Born charges with their ground state (21 atoms, 36 k-points, further k-points of its own for the field's response): 48 s on 16 vCPUs (AMD EPYC).", "pydefect, finite-size charge corrections, 18 runs: 2 to 4 s each on 4 vCPUs, summing to 44 s.", "Its runs, timed or not, include those on the perfect crystal, and the semilocal search for the defect's structures."]}}